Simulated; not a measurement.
{"formula": "InNbF6", "space_group": "R-3", "property": "phonon spectrum", "method": {"name": "harmonic phonons by finite displacements in r²SCAN", "program": "Our DFT code for the forces and phonopy 4.13 for the interpolation, with our own scripts for the force constants and sums", "known_error": "In our tests of r²SCAN, 11 of 136 crystals with a measured structure had an imaginary mode, and in 7 crystals whose lowest mode was at 20i to 73i cm⁻¹, VASP's lay within 9 cm⁻¹ of it."}, "notes": ["The force constants are from frozen waves at 4 distinct wavevectors, on a superlattice that is at least 10 Å across.", "The LO–TO splitting is from Born charges and ε∞ found by perturbation theory in our DFT code with r²SCAN.", "The optical frequencies at Γ are without the shift of the longitudinal modes.", "The zone's boundary is listed only where a wave doubles the cell.", "The dispersion's lines are in the reciprocal axes of the conventional cell, and run from Γ up to the wave that doubles the primitive cell. A point with * is interpolated, which is least sure for the lowest branches, and can make a real mode imaginary. At ζ = 0 the longitudinal modes have their shift for that direction.", "A negative frequency is an imaginary one.", "Wavevectors q are in the reciprocal axes of the conventional cell.", "The remaining notes are on the crystal's structure and ground state.", "The gap of a halide in r²SCAN is typically 25 to 35% too narrow, by our tests."], "caution": "Some of these results are doubtful; see the notes after them.", "values": {"has_imaginary_modes": true, "most_imaginary_frequency_cm-1": -23, "most_imaginary_at": "q = (0, 1/2, 1)", "highest_frequency_cm-1": 695, "optical_frequencies_at_gamma_cm-1": [36, 46, 46, 59, 59, 90, 107, 115, 115, 212, 212, 227, 261, 261, 271, 543, 543, 558, 558, 589, 658], "highest_longitudinal_frequency_at_gamma_cm-1": 695, "frequencies_at_zone_boundary_cm-1": {"q = (0, 1/2, 1)": [-23, 5, 20, 27, 46, 48, 52, 63, 71, 106, 117, 126, 216, 230, 238, 256, 262, 269, 547, 564, 566, 575, 599, 658], "q = (1/2, 0, 1/2)": [-17, 13, 34, 41, 48, 52, 52, 62, 88, 121, 127, 139, 228, 232, 241, 250, 254, 262, 534, 540, 580, 590, 648, 657], "q = (0, 0, 3/2)": [23, 23, 32, 32, 41, 56, 56, 61, 110, 122, 122, 146, 218, 218, 244, 257, 257, 273, 534, 534, 569, 569, 658, 694]}, "dispersion_cm-1": {"(ζ, 0, 0)": {"ζ = 0": [0, 0, 0, 36, 46, 59, 59, 70, 90, 107, 115, 119, 212, 227, 236, 261, 261, 271, 543, 543, 558, 589, 652, 658], "ζ = 3/8*": [-12, 20, 30, 36, 40, 51, 57, 58, 86, 115, 123, 134, 221, 232, 236, 255, 259, 263, 536, 543, 575, 586, 644, 659], "ζ = 3/4*": [-14, 21, 28, 40, 44, 55, 58, 61, 88, 118, 123, 133, 217, 232, 238, 257, 260, 269, 534, 542, 566, 591, 651, 658], "ζ = 9/8*": [-10, 27, 32, 35, 41, 54, 59, 64, 99, 119, 122, 138, 216, 221, 241, 259, 260, 271, 534, 540, 568, 573, 658, 678], "ζ = 3/2": [-23, 5, 20, 27, 46, 48, 52, 63, 71, 106, 117, 126, 216, 230, 238, 256, 262, 269, 547, 564, 566, 575, 599, 658]}, "(ζ, ζ, 0)": {"ζ = 0": [0, 0, 0, 36, 46, 59, 59, 70, 90, 107, 115, 119, 212, 227, 236, 261, 261, 271, 543, 543, 558, 589, 652, 658], "ζ = 1/6*": [-14, 13, 30, 36, 41, 51, 58, 60, 87, 110, 122, 131, 219, 227, 237, 255, 262, 264, 535, 544, 573, 586, 646, 659], "ζ = 1/4*": [-9, 18, 31, 34, 36, 53, 55, 60, 83, 113, 126, 135, 224, 228, 237, 254, 258, 264, 533, 543, 581, 587, 635, 659], "ζ = 1/3*": [11, 19, 26, 32, 43, 48, 55, 58, 79, 113, 125, 133, 223, 228, 237, 256, 258, 264, 532, 549, 581, 591, 614, 659], "ζ = 1/2": [-23, 5, 20, 27, 46, 48, 52, 63, 71, 106, 117, 126, 216, 230, 238, 256, 262, 269, 547, 564, 566, 575, 599, 658]}, "(0, 0, ζ)": {"ζ = 0": [0, 0, 0, 46, 46, 59, 59, 90, 92, 115, 115, 147, 212, 212, 244, 261, 261, 271, 543, 543, 558, 558, 658, 695], "ζ = 3/8*": [10, 10, 16, 43, 43, 58, 58, 80, 100, 116, 116, 147, 213, 213, 244, 261, 261, 271, 541, 541, 560, 560, 658, 694], "ζ = 3/4*": [19, 19, 29, 37, 37, 58, 58, 70, 107, 118, 118, 146, 215, 215, 244, 259, 259, 272, 537, 537, 565, 565, 658, 694], "ζ = 9/8*": [24, 24, 32, 32, 38, 56, 56, 63, 110, 121, 121, 146, 217, 217, 244, 258, 258, 273, 535, 535, 568, 568, 658, 694], "ζ = 3/2": [23, 23, 32, 32, 41, 56, 56, 61, 110, 122, 122, 146, 218, 218, 244, 257, 257, 273, 534, 534, 569, 569, 658, 694]}}, "density_of_states": {"bin_width_cm-1": 40, "percent_of_modes": [15, 18, 7, 8, 0, 12, 13, 0, 0, 0, 0, 0, 0, 8, 8, 2, 6, 0], "percent_imaginary": 2.5}, "mean_frequency_cm-1": null, "zero_point_energy_meV_per_atom": null, "vibrational_entropy_J_per_K_mol_atoms": null, "isochoric_heat_capacity_J_per_K_mol_atoms": null}, "structure": {"cell": {"a": 5.365, "c": 18.197}, "sites": [["In", "3a", 0, 0, 0], ["Nb", "3b", 0, 0, 0.5], ["F", "18f", -0.0133, 0.2814, 0.5614]], "relaxed_in": "r²SCAN", "starting_structure": "a calculated one, made by putting other elements into a structure from the Materials Project or the Crystallography Open Database and relaxing it with the learned potential PET-OMat"}, "ground_state": {"method": "r²SCAN", "program": "our DFT code", "energy_above_hull_meV_per_atom": 24, "magnetic_order": "none"}, "notes_on_the_results": {"notes": ["There are imaginary modes at 2 of the 4 wavevectors that were calculated. The lowest calculated mode is 23i cm⁻¹ at q = (0, 1/2, 1). It has 44% of its kinetic energy on F, 32% on Nb and 25% on In. F moves furthest. So the crystal would probably distort at 0 K, unless zero-point motion prevents it. Heat can make such a structure stable, which harmonic phonons can't show.", "The sums over the modes don't count as values, since they need every mode to be real. With every imaginary mode, which is 2.5% of all, taken as a real one of the same size, the sums over the zone give a mean frequency of 240 cm⁻¹, a zero-point energy of 44.6 meV per atom, and at 298 K an entropy of 37.3 and a heat capacity of 21.2 J/(K·mol of atoms). The lowest gap in the spectrum runs from 147 to 211 cm⁻¹.", "The remaining notes are on the crystal's structure and ground state.", "The crystal's relaxation moved far from the starting structure.", "The crystal lies 24 meV per atom above another structure of this formula, one from our own calculations in space group P2/c."]}, "run_times": {"this_property": ["Our DFT code, r²SCAN single point, 11 runs (8 atoms, 128 k-points): 10 to 19 s each on 4 vCPUs (AMD EPYC), summing to 2.8 min.", "Our DFT code, r²SCAN single point, 32 runs (16 atoms, 64 k-points): 7 to 12 s each on 16 vCPUs (AMD EPYC), summing to 5.2 min.", "Our DFT code, r²SCAN DFPT permittivity and Born charges with their ground state (8 atoms, 81 k-points, further k-points of its own for the field's response): 12 s on 16 vCPUs (AMD EPYC).", "phonopy, phonon spectrum and thermal properties from given force constants (8 atoms): 3 s on 4 vCPUs (AMD EPYC).", "phonopy, phonon density of states from given force constants (8 atoms): 2 s on 4 vCPUs (AMD EPYC).", "phonopy, phonon dispersion from given force constants (8 atoms): 2 s on 4 vCPUs (AMD EPYC).", "Together these used 99 vCPU-minutes."]}}